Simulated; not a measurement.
{"formula": "Pt2Si3", "space_group": "P6_3/mmc", "property": "vacancy", "of": {"defect": "Pt vacancy", "ends_as": "Si on Pt's site beside a vacancy of Si", "charge": 0}, "method": {"name": "r²SCAN supercell, relaxed in a fixed cell", "program": "dft", "known_error": "In 25 pure metals the vacancy's energy was 0.3 eV from the measured one on average and up to 1.1 eV off; no alloy or metallic compound was checked, and of magnetic compounds only two oxides, whose O vacancies were 0.3 and 0.9 eV too high."}, "notes": ["It is in a supercell of 70 atoms that repeats every 10.3 Å.", "In the compound the chemical potential of Pt is at most its element's, and wherever it is lower, the vacancy costs less by as much.", "The values leave out spin–orbit coupling."], "values": {"formation_energy_with_its_atom_put_in_its_element_eV": 1.96, "the_same_with_no_atom_moved_eV": 3.6, "element_as": "fcc Pt (space group Fm-3m)", "change_of_net_moment_muB": 0.0}, "structure": {"cell": {"a": 3.91, "c": 12.011}, "sites": [["Pt", "4f", "1/3", "2/3", 0.1369], ["Si", "2b", 0, 0, 0.25], ["Si", "4f", "1/3", "2/3", 0.5648]], "relaxed_in": "r²SCAN", "starting_structure": "a calculated one from the Materials Project"}, "ground_state": {"method": "r²SCAN", "program": "dft", "energy_above_hull_meV_per_atom": 17, "magnetic_order": "none"}, "notes_on_the_results": {"notes": ["Relaxing moves the nearest atoms: 7 Si by between 2.24 Å inwards and 0.15 Å outwards; 1 Pt by 0.42 Å inwards. One Si atom moves into the empty site and leaves its own, so the defect is an antisite beside a vacancy of Si. The distances that shorten by 0.4 Å or more, to under 3.6 Å, are 1 Pt–Si from 5.14 to 2.47 Å, 3 Si–Si from 2.74 to 2.34 Å and 3 Si–Si from 4.40 to 2.88 Å.", "A learned potential (PET-OMat) gave DFT its first guess, and found no other low minimum by pushing the atoms around this vacancy. The potential also relaxed nearby atoms of other elements into the empty site. Only its lowest result was a further starting structure for DFT, with one Si moved in from 2.4 Å away. That led to the lowest form. A form with the site still empty could persist behind a barrier, which wasn't calculated. Such a search can miss a still lower form. Also relaxed: the same site from its first guess, 0.47 eV higher (its largest move is Si's 0.67 Å)."]}, "run_times": {"this_property": ["The learned potential PET-OMat, relaxations of a supercell with a vacancy (69 atoms, 1 defect position): 26 s on 16 vCPUs (Intel Xeon).", "r²SCAN relaxation in a fixed cell, 4 runs (3×3×3 k-mesh): from 56 s (69 atoms, 6 steps) to 2.3 min (70 atoms, 5 steps) on 16 vCPUs, summing to 6.3 min.", "r²SCAN single point, 7 runs (69 atoms): from 43 s (3×3×3 k-mesh) to 6.4 min (180 k-points) on 16 vCPUs, summing to 15 min.", "r²SCAN single point, 4 runs: from 9 s (10 atoms, 189 k-points) to 7.3 min (69 atoms, 3×3×3 k-mesh, spin-polarised) on 4 vCPUs, summing to 13 min.", "Together these used 6.7 vCPU-hours.", "Its runs, timed or not, include those on the perfect crystal, but not any shared ones behind its element's energy.", "Besides those, the learned potential PET-OMat, relaxations with an atom of another element moved into the empty site: 12 min on 16 vCPUs (AMD EPYC), for 64 vacancies at once."]}}